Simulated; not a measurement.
{"formula": "Sr3Pu2HfAs6", "space_group": "C2/m", "property": "effective masses", "method": {"name": "r²SCAN+rVV10 without spin–orbit coupling or phonons, as the bare bands' conductivity masses, averaged over each edge's carriers at 300 K", "program": "The DFT code and BoltzTraP2 26.3.1", "known_error": "We have no test on magnets or on bands as narrow as its electrons', whose masses depend strongly on the functional, and whose real carriers often hop as small polarons."}, "notes": ["A carrier's mass is the harmonic mean over directions.", "The distance to the next band is the least at one k-point, among the states within 0.1 eV of the edge.", "The masses are averaged over magnetic domains.", "The moments are held in their order, which a real crystal may have lost at 300 K. Another order, even of nearly the same energy, can halve or double a heavy mass.", "In reality an actinide's 5f bands are much changed by spin–orbit coupling and by correlation, which are left out, so the figures for any edge that is made of them are only a rough guide.", "The remaining notes are on the crystal's structure and ground state.", "A partly filled 5f shell has several states in r²SCAN, and a calculation can end in one that is up to 0.1 eV per atom above the lowest, with another gap and another ranking of the magnetic orders.", "The ground state's band edges weren't searched for again with spin–orbit coupling, so its gap with that may be too wide. The ground state's two gaps alone don't show whether spin–orbit coupling has inverted the bands.", "r²SCAN+rVV10 can choose the wrong magnetic order, or give one to a crystal that really has none."], "caution": "Some of these results are doubtful; see the notes after them.", "values": {"electron_mass_mₑ": 14, "electron_masses_by_direction_mₑ": {"at 3° from a": 11, "along b": 12, "at 3° from the normal to the ab plane": 22}, "electron_density_of_states_mass_mₑ": 12, "effective_density_of_conduction_states_at_300_K_per_cm3": 1.1e+21, "distance_to_the_next_conduction_band_of_its_spin_eV": 0.0, "hole_mass_mₑ": 1.5, "hole_masses_by_direction_mₑ": {"along b": 1.2, "at 10° from a": 1.3, "at 10° from the normal to the ab plane": 2.1}, "hole_density_of_states_mass_mₑ": 1.5, "effective_density_of_valence_states_at_300_K_per_cm3": 4.8e+19, "distance_to_the_next_valence_band_of_its_spin_eV": 0.15}, "structure": {"cell": {"a": 7.214, "b": 12.567, "c": 7.458, "beta": 109.06}, "sites": [["Sr", "2a", 0, 0, 0], ["Sr", "4g", 0, 0.3311, 0], ["Pu", "4h", 0, 0.1659, 0.5], ["Hf", "2d", 0, 0.5, 0.5], ["As", "4i", 0.2511, 0, 0.7167], ["As", "8j", 0.2323, 0.3396, 0.7151]], "relaxed_in": "r²SCAN+rVV10", "starting_structure": "a calculated one from the Alexandria database"}, "ground_state": {"method": "r²SCAN+rVV10", "program": "dft", "energy_above_hull_meV_per_atom": 6, "magnetic_order": "antiferromagnetic"}, "notes_on_the_results": {"notes": ["Spin–orbit coupling, which is left out, takes much of r²SCAN+rVV10's gap, so the real masses may be far from these, and even several times lighter.", "HSE06 leaves no gap, so the real crystal may be a semimetal without these band edges.", "The magnetic cell is twice as large as the crystal's primitive cell. That folds the bands, so the next band can be the same one, brought from another wavevector.", "The remaining notes are on the crystal's structure and ground state.", "The ground state's moments on plutonium are the spins alone, without the orbital moments that spin–orbit coupling brings. The real moments on plutonium, and their order, may be quite different, or they may vanish.", "In its magnetic order, a distortion strains the crystal by up to 0.4%, which is averaged out in the structure that is given.", "In r²SCAN+rVV10, a gap as narrow as this crystal's is often half the real one, or less."]}, "run_times": {"this_property": ["r²SCAN+rVV10 single point with band energies, 6 runs (24 atoms, 144 k-points, spin-polarised): from 10 min (bands at 46 k-points) to 21 min (bands at 320 k-points) on 16 vCPUs (Intel Xeon), summing to 95 min.", "BoltzTraP2, band interpolation and Boltzmann transport (24 atoms, 24 bands, 617 irreducible k-points): 47 s on 4 vCPUs (AMD EPYC).", "Together these used 26 vCPU-hours."]}}